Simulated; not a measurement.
{"formula": "C6H6N4O3Pb", "space_group": "P-1", "property": "band gap", "method": {"name": "HSE06, without phonons or spin–orbit coupling, but for the values that name the coupling", "program": "dft", "known_error": "In our tests on 150 semiconductors to which it gave 1 to 4 eV, HSE06 missed the measured gap by 0.3 eV on average, and was up to about 1 eV too narrow in ionic ones."}, "notes": ["HSE06's band edges were sought on its k-mesh, at points where the ground state's bands lie at or near their edges, and where its own levels pointed to a narrower gap. So a place that symmetry doesn't fix is usually taken from those bands, and is only rough.", "The change that spin–orbit coupling makes to the gap is from HSE06 made self-consistent with it.", "Coordinates of k are in the reciprocal axes of the conventional cell.", "The remaining notes are on the crystal's structure and ground state.", "r²SCAN makes azides too stable beside N₂. So an azide can seem stable though the real one would release energy by giving off N₂."], "values": {"band_gap_eV": 3.6, "gap_type": "indirect", "valence_top_at": "near k = (0.01, −0.31, 0.16)", "conduction_bottom_at": "zone-boundary point k = (0.5, 0.5, 0.5)", "least_direct_gap_eV": 3.65, "least_direct_gap_at": "near k = (0.41, 0.33, 0)", "band_gap_with_spin_orbit_eV": 3.57, "least_direct_gap_with_spin_orbit_eV": 3.63}, "structure": {"cell": {"a": 6.864, "b": 7.92, "c": 8.559, "alpha": 87.19, "beta": 70.17, "gamma": 69.75}, "sites": [["Pb", "2i", 0.0627, 0.4114, 0.2236], ["C", "2i", 0.1636, 0.9075, 0.6363], ["C", "2i", 0.1626, 0.2216, 0.6051], ["C", "2i", 0.2291, 0.0339, 0.5339], ["C", "2i", 0.3257, 0.6893, 0.4183], ["C", "2i", 0.3478, 0.9822, 0.3655], ["C", "2i", 0.3972, 0.807, 0.3069], ["O", "2i", 0.0701, 0.2532, 0.7622], ["O", "2i", 0.1926, 0.343, 0.51], ["O", "2i", 0.2069, 0.1053, 0.017], ["N", "2i", 0.2088, 0.7389, 0.58], ["N", "2i", 0.21, 0.5351, 0.9174], ["N", "2i", 0.3157, 0.6284, 0.9093], ["N", "2i", 0.4226, 0.7165, 0.9025], ["H", "2i", 0.0662, 0.9442, 0.7672], ["H", "2i", 0.1612, 0.1453, 0.9207], ["H", "2i", 0.2842, 0.9754, -0.0049], ["H", "2i", 0.3615, 0.5504, 0.379], ["H", "2i", 0.4036, 0.0774, 0.283], ["H", "2i", 0.4917, 0.7609, 0.1775]], "relaxed_in": "r²SCAN+rVV10", "starting_structure": "a measured one from the Crystallography Open Database"}, "ground_state": {"method": "r²SCAN+rVV10", "program": "dft", "energy_above_hull_meV_per_atom": 235, "band_gap_eV": 2.73, "band_gap_with_spin_orbit_eV": 2.72, "magnetic_order": "none"}, "run_times": {"this_property": ["HSE06 single point with band energies (40 atoms, 36 k-points, bands at 8 k-points): 26 s on 32 vCPUs (AMD EPYC).", "HSE06 single point with band energies (40 atoms, 12 k-points, bands at 3 k-points): 21 s on 16 vCPUs (AMD EPYC).", "HSE06+SOC single point with band energies (40 atoms, 12 k-points, bands at 3 k-points): 79 s on 32 vCPUs (AMD EPYC).", "Together these used 62 vCPU-minutes."]}}